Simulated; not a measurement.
{"formula": "LaNiO3", "space_group": "Imma", "property": "magnetic moments under pressure", "method": {"name": "r²SCAN+U (U = 2.4 eV on Ni), from cells of slightly less and more volume with the shape and atoms relaxed, at 0 K", "program": "dft", "known_error": "In our tests of r²SCAN on three strongly magnetic metals, the net moment's fall with pressure was within 12% of the measured one in two of them, but three times too small in YFe₂, and in 29 crystals whose d ln m/d ln V was 1 or more, another meta-GGA found no magnetic order in half, and typically differed by a factor of two in the rest."}, "notes": ["The remaining notes are on the crystal's structure and ground state.", "r²SCAN+U can choose the wrong magnetic order, or give one to a crystal that really has none."], "caution": "Some of these results are doubtful; see the notes after them.", "structure": {"cell": {"a": 5.401, "b": 7.66, "c": 5.503}, "sites": [["La", "4e", 0, 0.25, 0.4969], ["Ni", "4a", 0, 0, 0], ["O", "4e", 0, 0.25, 0.9367], ["O", "8g", 0.25, 0.0344, 0.25]], "relaxed_in": "r²SCAN+U (U = 2.4 eV on Ni)", "starting_structure": "a calculated one from the Open Quantum Materials Database"}, "values": {"log_moment_slope_with_log_volume": 1.39, "hydrostatic_bulk_modulus_GPa": 172}, "measured": ["The measured bulk modulus is about 188 GPa, at room temperature, for the crystal whose published structure has space group R-3c (quoted by Masys and Jonauskas, arXiv:1501.07722, 2015).", "Crystals usually soften as they warm, so a modulus that is measured at room temperature tends to lie below the true one at 0 K.", "Measured on LaNiO3 (R-3c): bulk modulus 188 GPa (powder, room-temperature measurement)."], "ground_state": {"method": "r²SCAN+U", "program": "dft", "energy_above_hull_meV_per_atom": 0, "magnetic_order": "ferromagnetic"}, "notes_on_the_results": {"notes": ["With 2% less and more volume (steps of 0.02 in ln V), and the shape and atoms relaxed, in the same magnetic order, the pressure changes by +3.62 and −3.26 GPa, which is a bulk modulus of 172 GPa. Each 1% of volume changes a by 0.31%, b by 0.37% and c by 0.31%.", "The integral of the spin density's size, which is 0.31 μB per atom, changes by −2.71% when squeezed and by +2.84% when stretched, so d ln m/d ln V is 1.39. The net moment doesn't change.", "Its elastic constants didn't settle whether the structure is mechanically stable, and these results are for it with its symmetry kept.", "The remaining notes are on the crystal's structure and ground state.", "The crystal comes out as a metal with its U, which suits insulators: a U favours moments, and an order of charges or orbitals that would open a gap can be missed."]}, "run_times": {"this_property": ["r²SCAN+U relaxation in a fixed cell, 6 runs (10 atoms, 9×9×9 k-mesh, spin-polarised): from 16 s (1 step) to 30 s (5 steps) on 16 vCPUs (AMD EPYC), summing to 2.3 min."]}}